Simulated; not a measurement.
{"series": "Interstitial Ag at the dislocations of Ge", "what_changes": "the dislocation", "about": "These values are gathered from the members' own records, and the series may have further members that aren't given here. A pair of members is compared in the methods that have both. The methods disagree on it if two put it in opposite orders, each by more than any stated margin, and it's otherwise too close to tell if one is within that margin. Signs are counted likewise. A percentage is null where the mean size is within the margin. Agreement between methods doesn't show that they're right.", "quantities": [{"quantity": "the binding energy at the best place found, with the Fermi level at mid-gap unless a note says otherwise, in eV (positive for attraction)", "methods_and_checks": ["Plane-wave PAW DFT, on periodic arrays of dislocations 1 to 4 nm apart. r²SCAN relaxed the structures, and the other methods are single points. This kind of calculation missed its small check against measurements. In Si, r²SCAN binds neutral O 44% and neutral B 90% more strongly than measured, and neutral Au 53% more weakly, though measurements average over sites. A weaker check of sites, mostly against images of nitride alloys, passed with 9 of 10: in eight cases in GaN, AlN and diamond (four from one experiment) r²SCAN puts the solute on the observed side of the core, as its size alone would, and in GaN it picks the dislocation that gathers more Al, but not the one that gathers more Mg. Binding energies in other hosts, and the charge levels, are unchecked."], "members": [{"member": "30° Shockley partial", "note": "Its charge is +1 at the core and +1 in the perfect crystal. Its record lists doubts.", "r²SCAN": 1.15, "HSE06": 1.12, "dielectric-dependent r²SCAN hybrid": 1.14}, {"member": "90° Shockley partial (double period)", "note": "Its charge is +1 at the core and +1 in the perfect crystal. Its record lists doubts.", "r²SCAN": 0.96, "HSE06": 0.91, "dielectric-dependent r²SCAN hybrid": 0.96}, {"member": "90° Shockley partial (single period)", "note": "Its charge is +1 at the core and +1 in the perfect crystal. Its record lists doubts.", "r²SCAN": 1.27, "HSE06": 1.24, "dielectric-dependent r²SCAN hybrid": 1.26}, {"member": "Lomer edge dislocation", "note": "Its charge is +1 at the core and +1 in the perfect crystal. Its Fermi level is 12% of the way up the gap. In r²SCAN the clean cell would itself take up charge at that Fermi level, so the neutral line isn't the true reference there. Its record lists other doubts.", "r²SCAN": 1.15, "HSE06": 1.11, "dielectric-dependent r²SCAN hybrid": 1.15}, {"member": "perfect screw dislocation (glide set)", "note": "Its charge is +1 at the core and +1 in the perfect crystal. Its Fermi level is 48% of the way up the gap. In r²SCAN the clean cell would itself take up charge at that Fermi level, so the neutral line isn't the true reference there. Its record lists other doubts.", "r²SCAN": 1.35, "HSE06": 1.27, "dielectric-dependent r²SCAN hybrid": 1.35}], "agreement": {"margin": 0.03, "all methods": {"on_each_member's_sign": {"agree": 5, "disagree": 0}, "on_each_pair's_order": {"agree": 8, "disagree": 0, "too_close_to_tell": 2}}, "HSE06 against r²SCAN": {"on_each_member's_sign": {"agree": 5, "disagree": 0}, "on_each_pair's_order": {"agree": 8, "disagree": 0, "too_close_to_tell": 2}, "mean_difference": -0.046, "mean_absolute_difference_as_percent_of_the_mean_size": 3.9, "mean_absolute_difference_in_changes_between_members_as_percent_of_their_mean_size": 13.3}, "dielectric-dependent r²SCAN hybrid against r²SCAN": {"on_each_member's_sign": {"agree": 5, "disagree": 0}, "on_each_pair's_order": {"agree": 9, "disagree": 0, "too_close_to_tell": 1}, "mean_difference": -0.004, "mean_absolute_difference_as_percent_of_the_mean_size": 0.3, "mean_absolute_difference_in_changes_between_members_as_percent_of_their_mean_size": 3.3}}}]}